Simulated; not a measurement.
{"material": "amorphous La₀.₉B₀.₁O₁.₅ on GaN", "family": "amorphous insulators on GaN and silicon carbide", "design": {"channel": "GaN", "host": "La", "guest": "B", "share": 0.1, "nitrogen": 0}, "what": "one periodic stack of amorphous La₀.₉B₀.₁O₁.₅ and GaN(0001), with two interfaces", "formula": "Ga120La36B4H18N120O69", "method": "Quenched from the melt with the learned potential PET-MAD, and partly relaxed in r²SCAN with the channel's inner planes held. The barriers use this stack's line-up, HSE06 edges for the channel, and dielectric-dependent PBE0 edges for the vibrating glass. The channel is two mirrored halves, whose backs are capped with hydrogen and face each other across a gap.", "check_against_measurements": {"summary": "Barriers for holes were compared with 18 photoemission values from three groups, mostly of simple oxides on GaN. A change of insulator within one group's values was 0.63 eV off, against 1.03 eV for predicting no change, but among the metal oxides alone it was hardly better than predicting no change. Barriers for electrons failed the same check (1.6 eV off, no better than no change), and oxynitrides, the interface's own dipole and the other properties are unchecked.", "properties": {"barrier for holes": {"bar": "missed, with an error in a change of 0.63 eV, where 0.5 was allowed and predicting no change gives 1.03", "least_change_taken_as_resolved": "0.65 eV"}}, "failed": {"barrier for electrons": "an error in a change of 1.63 eV, against a bar of 0.50 and 1.60 for predicting no change"}}, "known_limit": "Against 12 measured cases on GaN and SiC, ten of this method's conduction edges were within about 0.8 eV, as often high as low. MgO's was about 3 eV too low, and that of an oxide of Al and Ti 1.5 eV too high. So a change in the barrier for electrons between insulators was no better than predicting none.", "caveats": ["By our own rule, a cell is partly crystallised if its cations' strongest Bragg peak is over half a perfect crystal's. Glassy ones have 0.15 to 0.4 of it, and some lie between.", "The hybrid's gaps of these glasses can miss those of real films by about 2 eV either way. Silica's is 9.9 eV against a measured 8.9 (Afanas'ev and Stesmans, 2000), and MgO's barriers on GaN are 2.3 eV for holes and 0.1 for electrons, against a measured 1.2 and 2.8 (Supardan and colleagues, 2019)."], "against_photoemission": "This very pair wasn't compared. In the check's La₂O₃ on GaN, the barrier for holes is 0.97 eV below one group's measured value. This design may miss by another amount.", "quench_ps": 13.8, "partly_crystallised": false, "strongest_bragg_peak_of_the_cations": 0.346, "barriers_ev": {"electrons": 1.77, "holes": 0.218}, "r2scan_gap_at_one_k_point_ev": 2.122, "largest_force_left_ev_angstrom": 0.572, "structure_from_learned_potential": {"lattice_angstrom": [[9.567, 5.524, 0.0], [-9.567, 5.524, 0.0], [0.0, 0.0, 48.052]], "sites_fractional": [["Ga", 0.0124, 0.4964, 0.5795], ["Ga", 0.175, 0.8402, 0.5855], ["Ga", 0.001, 0.0013, 0.5772], ["Ga", 0.165, 0.352, 0.5785], ["Ga", 0.3164, 0.6489, 0.5823], ["Ga", 0.3344, 0.1738, 0.5849], ["Ga", 0.506, 0.509, 0.5853], ["Ga", 0.6772, 0.8322, 0.5851], ["Ga", 0.505, 0.995, 0.5879], ["Ga", 0.6647, 0.3261, 0.5853], ["Ga", 0.8432, 0.6625, 0.5855], ["Ga", 0.841, 0.1688, 0.5834], ["N", 0.1675, 0.6754, 0.5687], ["N", 0.3418, 0.007, 0.5724], ["N", 0.1652, 0.1755, 0.5712], ["N", 0.3425, 0.5013, 0.5682], ["N", 0.4978, 0.8221, 0.5743], ["N", 0.5027, 0.3386, 0.5719], ["N", 0.6788, 0.6685, 0.5713], ["N", 0.8338, 0.9996, 0.5696], ["N", 0.6676, 0.1599, 0.5718], ["N", 0.8376, 0.4928, 0.5714], ["N", 0.0061, 0.8361, 0.5715], ["N", 0.994, 0.3278, 0.5657], ["Ga", 0.1671, 0.6685, 0.5286], ["Ga", 0.3353, 0.0009, 0.531], ["Ga", 0.1683, 0.1687, 0.5289], ["Ga", 0.3362, 0.5012, 0.5282], ["Ga", 0.5, 0.8327, 0.5311], ["Ga", 0.5008, 0.3347, 0.5306], ["Ga", 0.6682, 0.6668, 0.5304], ["Ga", 0.8318, 0.0002, 0.5288], ["Ga", 0.6663, 0.1658, 0.5307], ["Ga", 0.8327, 0.4983, 0.5301], ["Ga", 0.0006, 0.8312, 0.5295], ["Ga", 0.9982, 0.3321, 0.5268], ["N", 0.0, 0.5, 0.5165], ["N", 0.1667, 0.8333, 0.5165], ["N", 0.0, 0.0, 0.5165], ["N", 0.1667, 0.3333, 0.5165], ["N", 0.3333, 0.6667, 0.5165], ["N", 0.3333, 0.1667, 0.5165], ["N", 0.5, 0.5, 0.5165], ["N", 0.6667, 0.8333, 0.5165], ["N", 0.5, 0.0, 0.5165], ["N", 0.6667, 0.3333, 0.5165], ["N", 0.8333, 0.6667, 0.5165], ["N", 0.8333, 0.1667, 0.5165], ["Ga", 0.0, 0.5, 0.4758], ["Ga", 0.1667, 0.8333, 0.4758], ["Ga", 0.0, 0.0, 0.4758], ["Ga", 0.1667, 0.3333, 0.4758], ["Ga", 0.3333, 0.6667, 0.4758], ["Ga", 0.3333, 0.1667, 0.4758], ["Ga", 0.5, 0.5, 0.4758], ["Ga", 0.6667, 0.8333, 0.4758], ["Ga", 0.5, 0.0, 0.4758], ["Ga", 0.6667, 0.3333, 0.4758], ["Ga", 0.8333, 0.6667, 0.4758], ["Ga", 0.8333, 0.1667, 0.4758], ["N", 0.1667, 0.6667, 0.4625], ["N", 0.3333, 1.0, 0.4625], ["N", 0.1667, 0.1667, 0.4625], ["N", 0.3333, 0.5, 0.4625], ["N", 0.5, 0.8333, 0.4625], ["N", 0.5, 0.3333, 0.4625], ["N", 0.6667, 0.6667, 0.4625], ["N", 0.8333, 1.0, 0.4625], ["N", 0.6667, 0.1667, 0.4625], ["N", 0.8333, 0.5, 0.4625], ["N", 0.0, 0.8333, 0.4625], ["N", 1.0, 0.3333, 0.4625], ["Ga", 0.1667, 0.6667, 0.4218], ["Ga", 0.3333, 1.0, 0.4218], ["Ga", 0.1667, 0.1667, 0.4218], ["Ga", 0.3333, 0.5, 0.4218], ["Ga", 0.5, 0.8333, 0.4218], ["Ga", 0.5, 0.3333, 0.4218], ["Ga", 0.6667, 0.6667, 0.4218], ["Ga", 0.8333, 1.0, 0.4218], ["Ga", 0.6667, 0.1667, 0.4218], ["Ga", 0.8333, 0.5, 0.4218], ["Ga", 0.0, 0.8333, 0.4218], ["Ga", 1.0, 0.3333, 0.4218], ["N", 0.0, 0.5, 0.4084], ["N", 0.1667, 0.8333, 0.4084], ["N", 0.0, 0.0, 0.4084], ["N", 0.1667, 0.3333, 0.4084], ["N", 0.3333, 0.6667, 0.4084], ["N", 0.3333, 0.1667, 0.4084], ["N", 0.5, 0.5, 0.4084], ["N", 0.6667, 0.8333, 0.4084], ["N", 0.5, 0.0, 0.4084], ["N", 0.6667, 0.3333, 0.4084], ["N", 0.8333, 0.6667, 0.4084], ["N", 0.8333, 0.1667, 0.4084], ["Ga", 0.0, 0.5, 0.3677], ["Ga", 0.1667, 0.8333, 0.3677], ["Ga", 0.0, 0.0, 0.3677], ["Ga", 0.1667, 0.3333, 0.3677], ["Ga", 0.3333, 0.6667, 0.3677], ["Ga", 0.3333, 0.1667, 0.3677], ["Ga", 0.5, 0.5, 0.3677], ["Ga", 0.6667, 0.8333, 0.3677], ["Ga", 0.5, 0.0, 0.3677], ["Ga", 0.6667, 0.3333, 0.3677], ["Ga", 0.8333, 0.6667, 0.3677], ["Ga", 0.8333, 0.1667, 0.3677], ["N", 0.1667, 0.6667, 0.3544], ["N", 0.3333, 1.0, 0.3544], ["N", 0.1667, 0.1667, 0.3544], ["N", 0.3333, 0.5, 0.3544], ["N", 0.5, 0.8333, 0.3544], ["N", 0.5, 0.3333, 0.3544], ["N", 0.6667, 0.6667, 0.3544], ["N", 0.8333, 1.0, 0.3544], ["N", 0.6667, 0.1667, 0.3544], ["N", 0.8333, 0.5, 0.3544], ["N", 0.0, 0.8333, 0.3544], ["N", 1.0, 0.3333, 0.3544], ["H", 0.3333, 1.0, 0.3332], ["H", 0.1667, 0.1667, 0.3332], ["H", 0.3333, 0.5, 0.3332], ["H", 0.5, 0.8333, 0.3332], ["H", 0.6667, 0.6667, 0.3332], ["H", 0.6667, 0.1667, 0.3332], ["H", 0.8333, 0.5, 0.3332], ["H", 0.0, 0.8333, 0.3332], ["H", 1.0, 0.3333, 0.3332], ["Ga", 0.0002, 0.508, 0.9995], ["Ga", 0.1689, 0.8344, 0.0084], ["Ga", 0.0031, 0.9982, 0.9973], ["Ga", 0.1607, 0.3279, 0.997], ["Ga", 0.336, 0.665, 0.0075], ["Ga", 0.3373, 0.1662, 0.9988], ["Ga", 0.5002, 0.4963, 0.0011], ["Ga", 0.6624, 0.822, 0.0025], ["Ga", 0.498, 0.9923, 0.0005], ["Ga", 0.6673, 0.3262, 0.9996], ["Ga", 0.8282, 0.659, 0.998], ["Ga", 0.8264, 0.1549, 0.9985], ["N", 0.1699, 0.667, 0.0147], ["N", 0.335, 0.0008, 0.0144], ["N", 0.1676, 0.1653, 0.012], ["N", 0.3292, 0.4937, 0.0126], ["N", 0.5013, 0.8297, 0.0155], ["N", 0.5014, 0.331, 0.0131], ["N", 0.6668, 0.6598, 0.0146], ["N", 0.8334, 0.9917, 0.0123], ["N", 0.6639, 0.1583, 0.0135], ["N", 0.8311, 0.4974, 0.0134], ["N", 0.9977, 0.8283, 0.0124], ["N", 0.9953, 0.3323, 0.011], ["Ga", 0.1654, 0.6648, 0.0562], ["Ga", 0.3359, 0.0029, 0.0552], ["Ga", 0.1669, 0.1664, 0.053], ["Ga", 0.3325, 0.4965, 0.0546], ["Ga", 0.5018, 0.8349, 0.0558], ["Ga", 0.5007, 0.3328, 0.0538], ["Ga", 0.6671, 0.6654, 0.0546], ["Ga", 0.8342, 0.9999, 0.0536], ["Ga", 0.6674, 0.1665, 0.0539], ["Ga", 0.8324, 0.4997, 0.0537], ["Ga", 0.9967, 0.8329, 0.0543], ["Ga", 0.9991, 0.3327, 0.0528], ["N", 0.0, 0.5, 0.0674], ["N", 0.1667, 0.8333, 0.0674], ["N", 0.0, 0.0, 0.0674], ["N", 0.1667, 0.3333, 0.0674], ["N", 0.3333, 0.6667, 0.0674], ["N", 0.3333, 0.1667, 0.0674], ["N", 0.5, 0.5, 0.0674], ["N", 0.6667, 0.8333, 0.0674], ["N", 0.5, 0.0, 0.0674], ["N", 0.6667, 0.3333, 0.0674], ["N", 0.8333, 0.6667, 0.0674], ["N", 0.8333, 0.1667, 0.0674], ["Ga", 0.0, 0.5, 0.1081], ["Ga", 0.1667, 0.8333, 0.1081], ["Ga", 0.0, 0.0, 0.1081], ["Ga", 0.1667, 0.3333, 0.1081], ["Ga", 0.3333, 0.6667, 0.1081], ["Ga", 0.3333, 0.1667, 0.1081], ["Ga", 0.5, 0.5, 0.1081], ["Ga", 0.6667, 0.8333, 0.1081], ["Ga", 0.5, 0.0, 0.1081], ["Ga", 0.6667, 0.3333, 0.1081], ["Ga", 0.8333, 0.6667, 0.1081], ["Ga", 0.8333, 0.1667, 0.1081], ["N", 0.1667, 0.6667, 0.1214], ["N", 0.3333, 1.0, 0.1214], ["N", 0.1667, 0.1667, 0.1214], ["N", 0.3333, 0.5, 0.1214], ["N", 0.5, 0.8333, 0.1214], ["N", 0.5, 0.3333, 0.1214], ["N", 0.6667, 0.6667, 0.1214], ["N", 0.8333, 1.0, 0.1214], ["N", 0.6667, 0.1667, 0.1214], ["N", 0.8333, 0.5, 0.1214], ["N", 0.0, 0.8333, 0.1214], ["N", 1.0, 0.3333, 0.1214], ["Ga", 0.1667, 0.6667, 0.1621], ["Ga", 0.3333, 1.0, 0.1621], ["Ga", 0.1667, 0.1667, 0.1621], ["Ga", 0.3333, 0.5, 0.1621], ["Ga", 0.5, 0.8333, 0.1621], ["Ga", 0.5, 0.3333, 0.1621], ["Ga", 0.6667, 0.6667, 0.1621], ["Ga", 0.8333, 1.0, 0.1621], ["Ga", 0.6667, 0.1667, 0.1621], ["Ga", 0.8333, 0.5, 0.1621], ["Ga", 0.0, 0.8333, 0.1621], ["Ga", 1.0, 0.3333, 0.1621], ["N", 0.0, 0.5, 0.1755], ["N", 0.1667, 0.8333, 0.1755], ["N", 0.0, 0.0, 0.1755], ["N", 0.1667, 0.3333, 0.1755], ["N", 0.3333, 0.6667, 0.1755], ["N", 0.3333, 0.1667, 0.1755], ["N", 0.5, 0.5, 0.1755], ["N", 0.6667, 0.8333, 0.1755], ["N", 0.5, 0.0, 0.1755], ["N", 0.6667, 0.3333, 0.1755], ["N", 0.8333, 0.6667, 0.1755], ["N", 0.8333, 0.1667, 0.1755], ["Ga", 0.0, 0.5, 0.2162], ["Ga", 0.1667, 0.8333, 0.2162], ["Ga", 0.0, 0.0, 0.2162], ["Ga", 0.1667, 0.3333, 0.2162], ["Ga", 0.3333, 0.6667, 0.2162], ["Ga", 0.3333, 0.1667, 0.2162], ["Ga", 0.5, 0.5, 0.2162], ["Ga", 0.6667, 0.8333, 0.2162], ["Ga", 0.5, 0.0, 0.2162], ["Ga", 0.6667, 0.3333, 0.2162], ["Ga", 0.8333, 0.6667, 0.2162], ["Ga", 0.8333, 0.1667, 0.2162], ["N", 0.1667, 0.6667, 0.2295], ["N", 0.3333, 1.0, 0.2295], ["N", 0.1667, 0.1667, 0.2295], ["N", 0.3333, 0.5, 0.2295], ["N", 0.5, 0.8333, 0.2295], ["N", 0.5, 0.3333, 0.2295], ["N", 0.6667, 0.6667, 0.2295], ["N", 0.8333, 1.0, 0.2295], ["N", 0.6667, 0.1667, 0.2295], ["N", 0.8333, 0.5, 0.2295], ["N", 0.0, 0.8333, 0.2295], ["N", 1.0, 0.3333, 0.2295], ["H", 0.3333, 1.0, 0.2507], ["H", 0.1667, 0.1667, 0.2507], ["H", 0.3333, 0.5, 0.2507], ["H", 0.5, 0.8333, 0.2507], ["H", 0.6667, 0.6667, 0.2507], ["H", 0.6667, 0.1667, 0.2507], ["H", 0.8333, 0.5, 0.2507], ["H", 0.0, 0.8333, 0.2507], ["H", 1.0, 0.3333, 0.2507], ["O", 0.2621, 0.9406, 0.9141], ["O", 0.4198, 0.9819, 0.842], ["La", 0.3774, 0.6688, 0.7561], ["La", 0.6709, 0.5052, 0.6484], ["O", 0.7457, 0.7649, 0.6639], ["La", 0.4958, 0.0801, 0.9312], ["O", 0.2717, 0.7103, 0.7937], ["La", 0.3295, 0.3028, 0.7766], ["O", 0.077, 0.6157, 0.8384], ["O", 0.8723, 0.734, 0.8084], ["O", 0.2221, 0.0859, 0.8009], ["La", 0.2443, 0.5315, 0.8249], ["O", 0.0434, 0.271, 0.6811], ["O", 0.9065, 0.2089, 0.6193], ["O", 0.9094, 0.3683, 0.7923], ["O", 0.8145, 0.1261, 0.9603], ["O", 0.5093, 0.5588, 0.6222], ["O", 0.0589, 0.6707, 0.6919], ["O", 0.0718, 0.4322, 0.8993], ["La", 0.9947, 0.948, 0.7803], ["O", 0.9364, 0.8493, 0.7285], ["O", 0.6013, 0.6592, 0.9227], ["O", 0.0216, 0.5617, 0.9628], ["O", 0.0186, 0.9902, 0.9593], ["O", 0.0551, 0.3303, 0.8553], ["La", 0.4333, 0.2805, 0.7075], ["O", 0.1485, 0.3196, 0.9589], ["La", 0.1697, 0.8534, 0.7216], ["La", 0.0036, 0.2902, 0.7554], ["La", 0.8884, 0.8019, 0.8616], ["O", 0.3596, 0.1652, 0.961], ["O", 0.6353, 0.7225, 0.8544], ["O", 0.7617, 0.973, 0.7033], ["La", 0.6734, 0.2919, 0.775], ["O", 0.8363, 0.0467, 0.7771], ["O", 0.9493, 0.985, 0.6486], ["O", 0.8666, 0.6384, 0.6223], ["La", 0.3475, 0.0342, 0.6489], ["La", 0.6933, 0.7276, 0.7154], ["O", 0.2887, 0.1655, 0.6218], ["O", 0.541, 0.334, 0.807], ["La", 0.8611, 0.4822, 0.713], ["La", 0.8744, 0.1846, 0.8216], ["O", 0.8023, 0.515, 0.7591], ["La", 0.6004, 0.024, 0.7205], ["B", 0.1038, 0.3532, 0.8827], ["O", 0.1258, 0.8388, 0.7699], ["O", 0.3827, 0.4067, 0.8435], ["La", 0.4467, 0.5281, 0.8831], ["La", 0.5731, 0.9031, 0.8577], ["La", 0.5371, 0.2593, 0.8544], ["La", 0.0314, 0.7956, 0.9347], ["La", 0.9981, 0.6221, 0.7925], ["La", 0.6679, 0.4593, 0.9303], ["La", 0.2571, 0.4827, 0.6973], ["La", 0.5025, 0.7428, 0.65], ["La", 0.0003, 0.0477, 0.701], ["O", 0.3272, 0.343, 0.673], ["La", 0.2218, 0.8151, 0.8707], ["O", 0.1576, 0.4913, 0.606], ["La", 0.0635, 0.6125, 0.6465], ["O", 0.1291, 0.9456, 0.8558], ["O", 0.462, 0.9418, 0.9646], ["O", 0.4244, 0.5531, 0.792], ["O", 0.6165, 0.0267, 0.7855], ["O", 0.1384, 0.5133, 0.7384], ["O", 0.6366, 0.2997, 0.6231], ["O", 0.7204, 0.2188, 0.848], ["O", 0.6121, 0.7702, 0.9651], ["O", 0.819, 0.6631, 0.9598], ["O", 0.6134, 0.9699, 0.9016], ["B", 0.8171, 0.875, 0.645], ["O", 0.2291, 0.0383, 0.6911], ["O", 0.1263, 0.2974, 0.7997], ["O", 0.9257, 0.9081, 0.9053], ["O", 0.783, 0.2539, 0.7336], ["O", 0.7301, 0.8711, 0.6227], ["O", 0.4868, 0.7077, 0.6988], ["O", 0.5421, 0.1241, 0.6829], ["O", 0.7741, 0.35, 0.9088], ["O", 0.8429, 0.4246, 0.665], ["O", 0.9822, 0.6811, 0.8925], ["La", 0.1653, 0.1601, 0.8438], ["O", 0.4519, 0.1891, 0.7516], ["La", 0.9387, 0.353, 0.941], ["La", 0.1323, 0.2437, 0.6412], ["O", 0.6317, 0.8476, 0.7587], ["O", 0.7066, 0.4949, 0.8558], ["O", 0.2708, 0.6149, 0.6581], ["O", 0.5194, 0.9829, 0.6265], ["La", 0.3494, 0.9574, 0.791], ["B", 0.5722, 0.6478, 0.9506], ["B", 0.6924, 0.9687, 0.7743], ["O", 0.3653, 0.6858, 0.8639], ["O", 0.6784, 0.3117, 0.9619], ["O", 0.9265, 0.0157, 0.8356], ["O", 0.379, 0.8778, 0.7413], ["O", 0.1102, 0.1551, 0.745], ["La", 0.8984, 0.4572, 0.8688], ["O", 0.1929, 0.8303, 0.6233], ["La", 0.7675, 0.9335, 0.9308], ["O", 0.5071, 0.5164, 0.9623], ["La", 0.7418, 0.1961, 0.6508], ["La", 0.6243, 0.5766, 0.8163], ["La", 0.2078, 0.1832, 0.9328], ["O", 0.3887, 0.4392, 0.7336], ["O", 0.6625, 0.4976, 0.698], ["O", 0.1878, 0.3007, 0.8907], ["O", 0.468, 0.3211, 0.9007]]}, "structure_after_r2scan": {"lattice_angstrom": [[9.567, 5.524, 0.0], [-9.567, 5.524, 0.0], [0.0, 0.0, 48.052]], "sites_fractional": [["Ga", 0.0102, 0.4944, 0.58], ["Ga", 0.1719, 0.8381, 0.5862], ["Ga", 0.998, 0.0004, 0.58], ["Ga", 0.1614, 0.3469, 0.5768], ["Ga", 0.3138, 0.647, 0.5819], ["Ga", 0.3322, 0.1757, 0.5852], ["Ga", 0.4996, 0.5055, 0.5852], ["Ga", 0.6705, 0.8294, 0.5851], ["Ga", 0.5016, 0.9939, 0.589], ["Ga", 0.6607, 0.3236, 0.5865], ["Ga", 0.8379, 0.6603, 0.5864], ["Ga", 0.837, 0.1692, 0.5843], ["N", 0.1648, 0.6743, 0.5687], ["N", 0.3382, 0.0066, 0.573], ["N", 0.1617, 0.1719, 0.5706], ["N", 0.3383, 0.4994, 0.5673], ["N", 0.494, 0.8218, 0.5738], ["N", 0.501, 0.338, 0.5714], ["N", 0.6738, 0.6661, 0.5714], ["N", 0.8312, 0.9988, 0.5707], ["N", 0.6636, 0.1582, 0.5719], ["N", 0.8352, 0.4915, 0.5719], ["N", 0.0022, 0.8346, 0.5722], ["N", 0.9902, 0.3256, 0.5655], ["Ga", 0.1667, 0.6686, 0.5289], ["Ga", 0.3352, 0.0011, 0.5316], ["Ga", 0.1672, 0.1671, 0.5292], ["Ga", 0.3361, 0.5012, 0.5279], ["Ga", 0.4994, 0.8327, 0.5314], ["Ga", 0.5007, 0.3346, 0.5309], ["Ga", 0.6678, 0.6665, 0.5308], ["Ga", 0.8322, 0.0004, 0.5297], ["Ga", 0.6656, 0.1655, 0.5312], ["Ga", 0.8323, 0.498, 0.5308], ["Ga", 0.0002, 0.8317, 0.5304], ["Ga", 0.9975, 0.3321, 0.5268], ["N", 0.0, 0.5, 0.5165], ["N", 0.1667, 0.8333, 0.5165], ["N", 0.0, 0.0, 0.5165], ["N", 0.1667, 0.3333, 0.5165], ["N", 0.3333, 0.6667, 0.5165], ["N", 0.3333, 0.1667, 0.5165], ["N", 0.5, 0.5, 0.5165], ["N", 0.6667, 0.8333, 0.5165], ["N", 0.5, 0.0, 0.5165], ["N", 0.6667, 0.3333, 0.5165], ["N", 0.8333, 0.6667, 0.5165], ["N", 0.8333, 0.1667, 0.5165], ["Ga", 0.0, 0.5, 0.4758], ["Ga", 0.1667, 0.8333, 0.4758], ["Ga", 0.0, 0.0, 0.4758], ["Ga", 0.1667, 0.3333, 0.4758], ["Ga", 0.3333, 0.6667, 0.4758], ["Ga", 0.3333, 0.1667, 0.4758], ["Ga", 0.5, 0.5, 0.4758], ["Ga", 0.6667, 0.8333, 0.4758], ["Ga", 0.5, 0.0, 0.4758], ["Ga", 0.6667, 0.3333, 0.4758], ["Ga", 0.8333, 0.6667, 0.4758], ["Ga", 0.8333, 0.1667, 0.4758], ["N", 0.1667, 0.6667, 0.4625], ["N", 0.3333, 1.0, 0.4625], ["N", 0.1667, 0.1667, 0.4625], ["N", 0.3333, 0.5, 0.4625], ["N", 0.5, 0.8333, 0.4625], ["N", 0.5, 0.3333, 0.4625], ["N", 0.6667, 0.6667, 0.4625], ["N", 0.8333, 1.0, 0.4625], ["N", 0.6667, 0.1667, 0.4625], ["N", 0.8333, 0.5, 0.4625], ["N", 0.0, 0.8333, 0.4625], ["N", 1.0, 0.3333, 0.4625], ["Ga", 0.1667, 0.6667, 0.4218], ["Ga", 0.3333, 1.0, 0.4218], ["Ga", 0.1667, 0.1667, 0.4218], ["Ga", 0.3333, 0.5, 0.4218], ["Ga", 0.5, 0.8333, 0.4218], ["Ga", 0.5, 0.3333, 0.4218], ["Ga", 0.6667, 0.6667, 0.4218], ["Ga", 0.8333, 1.0, 0.4218], ["Ga", 0.6667, 0.1667, 0.4218], ["Ga", 0.8333, 0.5, 0.4218], ["Ga", 0.0, 0.8333, 0.4218], ["Ga", 1.0, 0.3333, 0.4218], ["N", 0.0, 0.5, 0.4084], ["N", 0.1667, 0.8333, 0.4084], ["N", 0.0, 0.0, 0.4084], ["N", 0.1667, 0.3333, 0.4084], ["N", 0.3333, 0.6667, 0.4084], ["N", 0.3333, 0.1667, 0.4084], ["N", 0.5, 0.5, 0.4084], ["N", 0.6667, 0.8333, 0.4084], ["N", 0.5, 0.0, 0.4084], ["N", 0.6667, 0.3333, 0.4084], ["N", 0.8333, 0.6667, 0.4084], ["N", 0.8333, 0.1667, 0.4084], ["Ga", 0.0, 0.5, 0.3677], ["Ga", 0.1667, 0.8333, 0.3677], ["Ga", 0.0, 0.0, 0.3677], ["Ga", 0.1667, 0.3333, 0.3677], ["Ga", 0.3333, 0.6667, 0.3677], ["Ga", 0.3333, 0.1667, 0.3677], ["Ga", 0.5, 0.5, 0.3677], ["Ga", 0.6667, 0.8333, 0.3677], ["Ga", 0.5, 0.0, 0.3677], ["Ga", 0.6667, 0.3333, 0.3677], ["Ga", 0.8333, 0.6667, 0.3677], ["Ga", 0.8333, 0.1667, 0.3677], ["N", 0.1667, 0.6667, 0.3544], ["N", 0.3333, 1.0, 0.3544], ["N", 0.1667, 0.1667, 0.3544], ["N", 0.3333, 0.5, 0.3544], ["N", 0.5, 0.8333, 0.3544], ["N", 0.5, 0.3333, 0.3544], ["N", 0.6667, 0.6667, 0.3544], ["N", 0.8333, 1.0, 0.3544], ["N", 0.6667, 0.1667, 0.3544], ["N", 0.8333, 0.5, 0.3544], ["N", 0.0, 0.8333, 0.3544], ["N", 1.0, 0.3333, 0.3544], ["H", 0.3333, 1.0, 0.3332], ["H", 0.1667, 0.1667, 0.3332], ["H", 0.3333, 0.5, 0.3332], ["H", 0.5, 0.8333, 0.3332], ["H", 0.6667, 0.6667, 0.3332], ["H", 0.6667, 0.1667, 0.3332], ["H", 0.8333, 0.5, 0.3332], ["H", 0.0, 0.8333, 0.3332], ["H", 1.0, 0.3333, 0.3332], ["Ga", 0.0001, 0.5086, 0.0001], ["Ga", 0.1665, 0.8342, 0.0063], ["Ga", 0.0033, 0.001, 0.9978], ["Ga", 0.1601, 0.3311, 0.9966], ["Ga", 0.3355, 0.6665, 0.0071], ["Ga", 0.3349, 0.1708, 0.9977], ["Ga", 0.4989, 0.4997, 0.0016], ["Ga", 0.6638, 0.8257, 0.0024], ["Ga", 0.5015, 0.9974, 0.9984], ["Ga", 0.6673, 0.3294, 0.9993], ["Ga", 0.8247, 0.6565, 0.9982], ["Ga", 0.8289, 0.1605, 0.9976], ["N", 0.1705, 0.6694, 0.015], ["N", 0.3346, 0.002, 0.0126], ["N", 0.1673, 0.1687, 0.0125], ["N", 0.328, 0.4959, 0.0134], ["N", 0.5005, 0.8331, 0.0149], ["N", 0.5008, 0.3337, 0.0131], ["N", 0.6657, 0.6627, 0.015], ["N", 0.8333, 0.9958, 0.0123], ["N", 0.6651, 0.1615, 0.0133], ["N", 0.8309, 0.4982, 0.0141], ["N", 0.9957, 0.828, 0.0125], ["N", 0.9957, 0.3343, 0.0117], ["Ga", 0.1655, 0.6655, 0.0558], ["Ga", 0.3359, 0.0029, 0.0539], ["Ga", 0.1672, 0.1673, 0.0528], ["Ga", 0.332, 0.4967, 0.0544], ["Ga", 0.5017, 0.8355, 0.0551], ["Ga", 0.5006, 0.3329, 0.0535], ["Ga", 0.6671, 0.6658, 0.0546], ["Ga", 0.8343, 0.0008, 0.0532], ["Ga", 0.6675, 0.1667, 0.0533], ["Ga", 0.8321, 0.4996, 0.0538], ["Ga", 0.9968, 0.8326, 0.0538], ["Ga", 0.9991, 0.3327, 0.0526], ["N", 0.0, 0.5, 0.0674], ["N", 0.1667, 0.8333, 0.0674], ["N", 0.0, 0.0, 0.0674], ["N", 0.1667, 0.3333, 0.0674], ["N", 0.3333, 0.6667, 0.0674], ["N", 0.3333, 0.1667, 0.0674], ["N", 0.5, 0.5, 0.0674], ["N", 0.6667, 0.8333, 0.0674], ["N", 0.5, 0.0, 0.0674], ["N", 0.6667, 0.3333, 0.0674], ["N", 0.8333, 0.6667, 0.0674], ["N", 0.8333, 0.1667, 0.0674], ["Ga", 0.0, 0.5, 0.1081], ["Ga", 0.1667, 0.8333, 0.1081], ["Ga", 0.0, 0.0, 0.1081], ["Ga", 0.1667, 0.3333, 0.1081], ["Ga", 0.3333, 0.6667, 0.1081], ["Ga", 0.3333, 0.1667, 0.1081], ["Ga", 0.5, 0.5, 0.1081], ["Ga", 0.6667, 0.8333, 0.1081], ["Ga", 0.5, 0.0, 0.1081], ["Ga", 0.6667, 0.3333, 0.1081], ["Ga", 0.8333, 0.6667, 0.1081], ["Ga", 0.8333, 0.1667, 0.1081], ["N", 0.1667, 0.6667, 0.1214], ["N", 0.3333, 1.0, 0.1214], ["N", 0.1667, 0.1667, 0.1214], ["N", 0.3333, 0.5, 0.1214], ["N", 0.5, 0.8333, 0.1214], ["N", 0.5, 0.3333, 0.1214], ["N", 0.6667, 0.6667, 0.1214], ["N", 0.8333, 1.0, 0.1214], ["N", 0.6667, 0.1667, 0.1214], ["N", 0.8333, 0.5, 0.1214], ["N", 0.0, 0.8333, 0.1214], ["N", 1.0, 0.3333, 0.1214], ["Ga", 0.1667, 0.6667, 0.1621], ["Ga", 0.3333, 1.0, 0.1621], ["Ga", 0.1667, 0.1667, 0.1621], ["Ga", 0.3333, 0.5, 0.1621], ["Ga", 0.5, 0.8333, 0.1621], ["Ga", 0.5, 0.3333, 0.1621], ["Ga", 0.6667, 0.6667, 0.1621], ["Ga", 0.8333, 1.0, 0.1621], ["Ga", 0.6667, 0.1667, 0.1621], ["Ga", 0.8333, 0.5, 0.1621], ["Ga", 0.0, 0.8333, 0.1621], ["Ga", 1.0, 0.3333, 0.1621], ["N", 0.0, 0.5, 0.1755], ["N", 0.1667, 0.8333, 0.1755], ["N", 0.0, 0.0, 0.1755], ["N", 0.1667, 0.3333, 0.1755], ["N", 0.3333, 0.6667, 0.1755], ["N", 0.3333, 0.1667, 0.1755], ["N", 0.5, 0.5, 0.1755], ["N", 0.6667, 0.8333, 0.1755], ["N", 0.5, 0.0, 0.1755], ["N", 0.6667, 0.3333, 0.1755], ["N", 0.8333, 0.6667, 0.1755], ["N", 0.8333, 0.1667, 0.1755], ["Ga", 0.0, 0.5, 0.2162], ["Ga", 0.1667, 0.8333, 0.2162], ["Ga", 0.0, 0.0, 0.2162], ["Ga", 0.1667, 0.3333, 0.2162], ["Ga", 0.3333, 0.6667, 0.2162], ["Ga", 0.3333, 0.1667, 0.2162], ["Ga", 0.5, 0.5, 0.2162], ["Ga", 0.6667, 0.8333, 0.2162], ["Ga", 0.5, 0.0, 0.2162], ["Ga", 0.6667, 0.3333, 0.2162], ["Ga", 0.8333, 0.6667, 0.2162], ["Ga", 0.8333, 0.1667, 0.2162], ["N", 0.1667, 0.6667, 0.2295], ["N", 0.3333, 1.0, 0.2295], ["N", 0.1667, 0.1667, 0.2295], ["N", 0.3333, 0.5, 0.2295], ["N", 0.5, 0.8333, 0.2295], ["N", 0.5, 0.3333, 0.2295], ["N", 0.6667, 0.6667, 0.2295], ["N", 0.8333, 1.0, 0.2295], ["N", 0.6667, 0.1667, 0.2295], ["N", 0.8333, 0.5, 0.2295], ["N", 0.0, 0.8333, 0.2295], ["N", 1.0, 0.3333, 0.2295], ["H", 0.3333, 1.0, 0.2507], ["H", 0.1667, 0.1667, 0.2507], ["H", 0.3333, 0.5, 0.2507], ["H", 0.5, 0.8333, 0.2507], ["H", 0.6667, 0.6667, 0.2507], ["H", 0.6667, 0.1667, 0.2507], ["H", 0.8333, 0.5, 0.2507], ["H", 0.0, 0.8333, 0.2507], ["H", 1.0, 0.3333, 0.2507], ["O", 0.2187, 0.9308, 0.9162], ["O", 0.3746, 0.0043, 0.8404], ["La", 0.3521, 0.6997, 0.7576], ["La", 0.6485, 0.4932, 0.6489], ["O", 0.709, 0.7501, 0.6653], ["La", 0.4482, 0.0744, 0.9278], ["O", 0.2337, 0.7327, 0.7929], ["La", 0.3019, 0.3257, 0.7759], ["O", 0.0393, 0.6365, 0.8375], ["O", 0.8383, 0.7556, 0.8077], ["O", 0.1908, 0.1074, 0.801], ["La", 0.2006, 0.5467, 0.8239], ["O", 0.0417, 0.2891, 0.6781], ["O", 0.8973, 0.2194, 0.6197], ["O", 0.8843, 0.3945, 0.7922], ["O", 0.8245, 0.1431, 0.9596], ["O", 0.4783, 0.5377, 0.6219], ["O", 0.0504, 0.6855, 0.691], ["O", 0.049, 0.4653, 0.8972], ["La", 0.9617, 0.9705, 0.7815], ["O", 0.8993, 0.8652, 0.7256], ["O", 0.5734, 0.661, 0.9228], ["O", 0.022, 0.5681, 0.9643], ["O", 0.0297, 0.997, 0.9608], ["O", 0.0155, 0.3428, 0.8551], ["La", 0.4204, 0.281, 0.7089], ["O", 0.1503, 0.331, 0.9591], ["La", 0.1411, 0.8726, 0.721], ["La", 0.9745, 0.3049, 0.7552], ["La", 0.8534, 0.8315, 0.8621], ["O", 0.3573, 0.1857, 0.9602], ["O", 0.5989, 0.7501, 0.8544], ["O", 0.7445, 0.0218, 0.6931], ["La", 0.6493, 0.3219, 0.776], ["O", 0.8056, 0.0704, 0.7745], ["O", 0.9224, 0.9551, 0.6478], ["O", 0.8493, 0.6311, 0.6232], ["La", 0.3412, 0.045, 0.6487], ["La", 0.6602, 0.7084, 0.7169], ["O", 0.2887, 0.1824, 0.6216], ["O", 0.5067, 0.3626, 0.8057], ["La", 0.8497, 0.4946, 0.7132], ["La", 0.8386, 0.2023, 0.8208], ["O", 0.7736, 0.5366, 0.7571], ["La", 0.5812, 0.0343, 0.7198], ["B", 0.0685, 0.372, 0.8823], ["O", 0.0928, 0.8652, 0.7689], ["O", 0.348, 0.4337, 0.8456], ["La", 0.4172, 0.5744, 0.8824], ["La", 0.5321, 0.9276, 0.8512], ["La", 0.4914, 0.2727, 0.8536], ["La", 0.9811, 0.8007, 0.9328], ["La", 0.9688, 0.648, 0.7919], ["La", 0.6203, 0.4414, 0.9308], ["La", 0.2463, 0.4871, 0.7021], ["La", 0.4834, 0.7434, 0.6515], ["La", 0.9747, 0.0599, 0.6956], ["O", 0.3387, 0.3693, 0.6746], ["La", 0.1804, 0.8305, 0.8697], ["O", 0.1569, 0.4914, 0.6053], ["La", 0.0489, 0.6112, 0.6478], ["O", 0.0967, 0.981, 0.8607], ["O", 0.4936, 0.9664, 0.9616], ["O", 0.387, 0.5735, 0.7928], ["O", 0.583, 0.0066, 0.7933], ["O", 0.1168, 0.5282, 0.7382], ["O", 0.6228, 0.2921, 0.6236], ["O", 0.6798, 0.2453, 0.8438], ["O", 0.6152, 0.7799, 0.9654], ["O", 0.7944, 0.6455, 0.9609], ["O", 0.5683, 0.9863, 0.8971], ["B", 0.7888, 0.8543, 0.6452], ["O", 0.218, 0.0551, 0.69], ["O", 0.0919, 0.3098, 0.7989], ["O", 0.875, 0.9235, 0.9074], ["O", 0.7501, 0.2684, 0.7346], ["O", 0.7012, 0.8498, 0.6229], ["O", 0.4679, 0.728, 0.6999], ["O", 0.5232, 0.1389, 0.6831], ["O", 0.7541, 0.3693, 0.9082], ["O", 0.8337, 0.4255, 0.6665], ["O", 0.9412, 0.7023, 0.8891], ["La", 0.1329, 0.1876, 0.8442], ["O", 0.4221, 0.1986, 0.7543], ["La", 0.9199, 0.3706, 0.9394], ["La", 0.1791, 0.324, 0.6409], ["O", 0.6096, 0.8625, 0.7577], ["O", 0.6572, 0.5114, 0.8577], ["O", 0.2496, 0.5787, 0.6577], ["O", 0.5073, 0.9747, 0.6275], ["La", 0.3174, 0.9869, 0.7898], ["B", 0.5629, 0.6555, 0.9512], ["B", 0.663, 0.9747, 0.7758], ["O", 0.3285, 0.709, 0.8614], ["O", 0.681, 0.3237, 0.962], ["O", 0.8966, 0.0352, 0.8327], ["O", 0.3534, 0.9025, 0.7402], ["O", 0.1001, 0.1973, 0.7401], ["La", 0.8574, 0.4772, 0.8673], ["O", 0.187, 0.8274, 0.6239], ["La", 0.71, 0.9513, 0.9288], ["O", 0.4947, 0.5257, 0.9635], ["La", 0.7463, 0.192, 0.6548], ["La", 0.5873, 0.5982, 0.8173], ["La", 0.1863, 0.1873, 0.9306], ["O", 0.4036, 0.4722, 0.734], ["O", 0.6477, 0.4979, 0.6978], ["O", 0.1402, 0.3088, 0.8919], ["O", 0.4221, 0.2781, 0.9027]]}, "definitions": "The barrier for holes is the channel's valence edge less the insulator's, and that for electrons is the insulator's conduction edge less the channel's. By our own rule, the glass's valence edge passes over one filled level for every 20 anions, which in oxides usually puts it 0.2 to 0.7 eV under the highest, and with nitrogen can put it further. Its conduction edge passes over up to as many empty levels that are spread over fewer than ten atoms.", "run_times": ["r²SCAN and HSE06 on the channel's crystal (4 atoms): 11 s on 16 vCPUs (Intel Xeon).", "melt, quench and vibrations of the glass with PET-MAD, 6 runs (95 atoms): 831 to 1,087 s each on 4 vCPUs (Intel Xeon).", "r²SCAN relaxation of the glass in the DFT code, 6 runs (95 atoms): 222 to 723 s each on 16 vCPUs (AMD EPYC, Intel Xeon).", "levels of the glass in the DFT code, once with HSE06 and twice with dielectric-dependent PBE0, 6 runs (95 atoms): 248 to 465 s each on 16 vCPUs (AMD EPYC, Intel Xeon).", "melt and quench of the insulator on the channel with PET-MAD, 10 runs (277 atoms): 621 to 2,368 s each on 16 vCPUs (AMD EPYC, Intel Xeon).", "r²SCAN relaxation of the stack in the DFT code, 10 runs (367 atoms): 546 to 1,194 s each on 16 vCPUs (AMD EPYC, Intel Xeon)."]}